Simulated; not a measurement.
{"formula": "Ce2Sb", "space_group": "I4/mmm", "property": "orbital make-up of the electronic states", "method": {"name": "r²SCAN+rVV10, with Löwdin's projections of the states", "program": "our DFT code", "known_error": "In our tests on 61 crystals, our DFT code and VASP agreed within 0.05 eV on a centre and 1 point on a share nine times in ten, but another choice of orbitals often changes a share by 10 to 60% of itself, and typically moves a centre by 0.1 eV, or by 0.3 for an early metal's d and 0.7 for a metal's p."}, "notes": ["Our DFT code projects the states on free atoms' orbitals, made orthogonal by Löwdin's method, and our own script averages over energy, so counts and shares are approximate.", "A shell's centre is the mean energy of the middle 80% of its filled states, over all its element's atoms, and its marks are the means around their 10% and 90% points. Its count includes its share of the bonds, so a formally empty shell has one too.", "Energies are from the Fermi level, and states are counted down to −12 eV, or −17 for Ce 5d, Sb 5s and Sb 5p. A shell may have gaps between its marks, so its centre is a mean and needn't be a level. Weight in a distant band can pull a mark far out, and the centre too.", "Densities of states are of both spins, and are converged to about 5%, except beside narrow peaks and in dips. Those at the Fermi level are averaged over about 0.1 eV, so beside a steep edge they take in its tail.", "The rest of the states lies in shells that aren't named, such as most elements' outer s, or in no orbital, as between the atoms. Most metals' empty p shells aren't projected on, so their neighbours' counts and shares take in part of that weight.", "The d shell of Ce is wide enough to take in part of the neighbours' states, so its weight in the filled states and at the Fermi level can be too high.", "These states are calculated without spin–orbit coupling, which would split Ce 4f and Sb 5p.", "The remaining notes are on the crystal's structure and ground state.", "r²SCAN leaves the 4f electron of trivalent Ce at the Fermi level, which can make an insulator a metal. A partly filled 4f shell has several states in r²SCAN, and a calculation can end in one that is up to 0.1 eV per atom above the lowest.", "r²SCAN+rVV10 can give a metal moments that are too large, or that the real one lacks, and can choose the wrong order."], "caution": "The crystal's structure or ground state is in some doubt; see the notes after the results.", "structure": {"cell": {"a": 4.482, "c": 18.111}, "sites": [["Ce", "4c", 0, 0.5, 0], ["Ce", "4e", 0, 0, 0.18], ["Sb", "4e", 0, 0, 0.3637]], "relaxed_in": "r²SCAN+rVV10", "starting_structure": "a measured one from the Crystallography Open Database"}, "values": {"filled_shells": {"Ce 5d": {"electrons_per_atom": 2.3, "centre_eV": -1.62, "lower_mark_eV": null, "upper_mark_eV": -0.2}, "Ce 4f": {"electrons_per_atom": 1.2, "centre_eV": -0.36, "lower_mark_eV": -1.3, "upper_mark_eV": -0.1}, "Sb 5s": {"electrons_per_atom": 1.4, "centre_eV": -9.29, "lower_mark_eV": -9.6, "upper_mark_eV": -9.0}, "Sb 5p": {"electrons_per_atom": 3.6, "centre_eV": -2.59, "lower_mark_eV": -3.5, "upper_mark_eV": -1.8}}, "states_at_the_fermi_level_per_eV_per_atom": 1.3, "mean_states_per_eV_per_atom_in_ranges_from_the_fermi_level": {"−1.5 to 0 eV": 1.08, "−0.3 to 0 eV": 2.02, "0 to 0.3 eV": 0.93, "0 to 1.5 eV": 3.55}, "shares_at_the_fermi_level_percent": {"Ce 4f": 51, "Ce 5d": 41, "Sb 5p": 2, "the rest": 5}, "states_at_the_fermi_level_per_eV_per_atom_of_its_element": {"Ce 5d": 0.81, "Ce 4f": 0.99, "Sb 5s": 0.007, "Sb 5p": 0.089}}, "ground_state": {"method": "r²SCAN+rVV10", "program": "our DFT code", "energy_above_hull_meV_per_atom": 0, "magnetic_order": "ferrimagnetic"}, "notes_on_the_results": {"notes": ["Part of Ce 5d lies far down, among the s bands, which pull its lower mark down to −5.2 eV, so that isn't given as a value.", "Within 1.5 eV of the Fermi level the density of states, per eV and atom and averaged over about 0.1 eV, is highest (8.01) at the upper end of that range. Within 1.5 eV of the Fermi level it is lowest (0.31) at −1.30 eV.", "The remaining notes are on the crystal's structure and ground state.", "A further run with spin–orbit coupling ended with markedly other moments than the ground state's, which may or may not be the coupling's doing."]}, "run_times": {"this_property": ["Our DFT code, r²SCAN+rVV10 single point with density of states (6 atoms, 8×8×8 k-mesh, 15×15×15 k-mesh for the density of states, spin-polarised): 61 s on 16 vCPUs (AMD EPYC)."]}}